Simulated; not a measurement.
{"formula": "LaRuGa5", "space_group": "P4/mmm", "property": "Bader charges", "method": {"name": "r²SCAN, with Bader's analysis of the density", "program": "our DFT code", "known_error": "In our tests on over 100 crystals, our DFT code's and VASP's mean charges of an element differed by 0.01 e in the median, and by about 0.3 e at most, in perchlorates, where our DFT code's match a calculation with all the electrons."}, "notes": ["Sites are numbered by element in the order of the structure's list, and are given only where an element's atoms differ by 0.05 e or more.", "A Bader charge is not an oxidation state: in a salt it's usually smaller, and in an alloy it also counts how the atoms share the space.", "Our own script averages the atoms' charges, and gives any maximum of the density on a bond between two like atoms of a non-metal or metalloid to those atoms.", "Electrons between the atoms, as in an electride, count as an atom's unless the density has a maximum there."], "values": {"mean_charges_e": {"La": 1.27, "Ru": -0.94, "Ga": -0.07}, "charges_of_unlike_sites_e": {"Ga1": -0.49, "Ga2": 0.04}, "mean_basin_volumes_Å3": {"La": 20.9, "Ru": 20.2, "Ga": 19.1}}, "structure": {"cell": {"a": 4.398, "c": 7.064}, "sites": [["La", "1a", 0, 0, 0], ["Ru", "1b", 0, 0, 0.5], ["Ga", "1c", 0.5, 0.5, 0], ["Ga", "4i", 0, 0.5, 0.3155]], "relaxed_in": "r²SCAN", "starting_structure": "a calculated one from the Open Quantum Materials Database"}, "ground_state": {"method": "r²SCAN", "program": "our DFT code", "energy_above_hull_meV_per_atom": 100, "magnetic_order": "none"}, "run_times": {"this_property": ["Our DFT code, r²SCAN single point with Bader charges (7 atoms, 640 k-points): 24 s on 4 vCPUs (AMD EPYC)."]}}